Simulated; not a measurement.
{"formula": "BaSr2In2O6", "space_group": "I4mm", "property": "large polarons", "method": {"name": "r²SCAN, by Fröhlich's model and Feynman's solution of it, from the band masses, the Born charges and the vibrations at Γ", "program": "dft", "known_error": "In our tests on six simple semiconductors and halides, the electrons' coupling lay within 20% of the value that follows from measurements in five (listed by Devreese, arXiv:cond-mat/0004497) and was half of it in CuCl (whose measured phonon we took from memory), and holes, edges of d or f bands and compounds of Pb, Bi or Po weren't tested."}, "notes": ["The remaining notes are on the crystal's structure and ground state.", "The gap of an oxide of Zn, Cd, In or tetravalent Sn in r²SCAN is often half the real one."], "caution": "Some of these results are doubtful; see the notes after them.", "values": {"electron_frohlich_coupling": null, "electron_polaron_binding_meV": null, "electron_polaron_mass_m_e": null, "hole_frohlich_coupling": null, "hole_polaron_binding_meV": null, "hole_polaron_mass_m_e": null, "mean_longitudinal_polar_phonon_meV": null}, "structure": {"cell": {"a": 4.143, "c": 20.713}, "sites": [["Ba", "2a", 0, 0, 0], ["Sr", "2a", 0, 0, 0.1837], ["Sr", "2a", 0, 0, 0.3643], ["In", "2a", 0, 0, 0.5843], ["In", "2a", 0, 0, 0.7811], ["O", "2a", 0, 0, 0.4827], ["O", "2a", 0, 0, 0.8807], ["O", "4b", 0, 0.5, 0.1057], ["O", "4b", 0, 0.5, 0.2637]], "relaxed_in": "r²SCAN", "starting_structure": "a calculated one from the Materials Project"}, "ground_state": {"method": "r²SCAN", "program": "dft", "energy_above_hull_meV_per_atom": 46, "magnetic_order": "none"}, "notes_on_the_results": {"notes": ["A vibration at Γ is imaginary, at 55i cm⁻¹, so the crystal would distort. That vibration's kinetic energy is 52% Sr and 47% O. The model can't be solved with that vibration. ε∞, which doesn't depend on the vibrations, is 4.03."]}, "run_times": {"this_property": ["r²SCAN DFPT Γ-point phonons, permittivity and Born charges with their ground state (11 atoms, 100 k-points, further k-points of its own for the field's response): 58 s on 16 vCPUs (Intel Xeon).", "r²SCAN single point with band energies, 2 runs (11 atoms, 64 k-points): 9 s (bands at 49 k-points) and 22 s (bands at 42 k-points) on 4 vCPUs.", "Together these used 18 vCPU-minutes."]}}